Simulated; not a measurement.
{"formula": "K3AgPu2S6", "space_group": "C2/m", "property": "a calculation that gave no result", "of": {"calculation": "an absorption spectrum", "settings": {"gap": "HSE06", "wavelength": 589, "thickness": 500}}, "method": {"name": "an absorption spectrum, for the crystal as relaxed in r²SCAN+rVV10", "program": "dft"}, "notes": ["The remaining notes are on the crystal's structure and ground state.", "A partly filled 5f shell has several states in r²SCAN, and a calculation can end in one that is up to 0.1 eV per atom above the lowest, with another gap and another ranking of the magnetic orders.", "r²SCAN+rVV10 can choose the wrong magnetic order, or give one to a crystal that really has none."], "caution": "The crystal's structure or ground state is in some doubt; see the notes after the results.", "structure": {"cell": {"a": 7.006, "b": 11.98, "c": 7.57, "beta": 107.16}, "sites": [["K", "2a", 0, 0, 0], ["K", "4g", 0, 0.3432, 0], ["Ag", "2d", 0, 0.5, 0.5], ["Pu", "4h", 0, 0.1677, 0.5], ["S", "4i", 0.2188, 0, 0.7004], ["S", "8j", 0.2461, 0.3237, 0.707]], "relaxed_in": "r²SCAN+rVV10", "starting_structure": "a calculated one from the Alexandria database"}, "ground_state": {"method": "r²SCAN+rVV10", "program": "dft", "energy_above_hull_meV_per_atom": 32, "magnetic_order": "ferromagnetic", "kind_of_order_is_decided_in_this_method": false}, "notes_on_the_results": {"notes": ["The electrons settled in another state when the spectrum was calculated.", "The remaining notes are on the crystal's structure and ground state.", "The ground state's moments on plutonium are the spins alone, without the orbital moments that spin–orbit coupling brings. The real moments on plutonium, and their order, may be quite different, or they may vanish.", "The magnetic order is undecided, since the lowest states are too close to rank with confidence.", "In r²SCAN+rVV10, a gap as narrow as this crystal's is often half the real one, or less."]}, "run_times": {"this_calculation": ["r²SCAN+rVV10 single point with independent-particle optics (12 atoms, 192 k-points, 80 empty bands, k·p interpolation between the k-points, spin-polarised): 20 min on 16 vCPUs (Intel Xeon)."]}}